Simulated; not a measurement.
{"material": "amorphous Fe₈₀B₁₂Si₈", "nominal_atomic_percent": {"B": 12.0, "Fe": 80.0, "Si": 8.0}, "how_its_cells_were_made": "The learned potential PET-OMat-S 1.0 cooled 4 melts of about 100 atoms (starting temperature 2600 to 2900 K) at 70 to 80 K/ps, with its pressure corrected to DFT's, to 45% of their starting temperature, and then to 300 K in a few ps. VASP, in r²SCAN at one k-point, with collinear spin from a ferromagnetic start, then relaxed each glass's atoms and volume at 0 K. So fast a quench leaves more disorder than a real glass has, and the composition may really crystallise or unmix.", "cell": "Number 2 of 4. One cell's values scatter about the glass's.", "atoms_in_the_cell": {"B": 12, "Fe": 80, "Si": 8}, "structure": {"method": "A learned potential's quench, relaxed in r²SCAN by VASP.", "cubic_cell_side_angstrom": 10.361, "positions_angstrom": {"B": [[2.04, 5.23, 5.14], [6.84, 9.84, 2.6], [0.49, 8.17, 7.78], [4.88, 5.06, 0.48], [6.95, 0.99, 7.38], [4.32, 1.97, 8.7], [9.42, 4.32, 6.86], [3.11, 8.44, 5.67], [5.03, 7.01, 3.09], [6.56, 3.98, 8.61], [8.19, 7.76, 5.94], [2.55, 9.5, 2.11]], "Fe": [[2.72, 8.51, 7.67], [9.72, 6.46, 6.99], [3.92, 4.31, 5.22], [6.76, 4.27, 0.51], [2.17, 4.64, 3.17], [9.25, 7.18, 1.81], [8.43, 0.92, 3.15], [2.12, 4.31, 9.18], [7.75, 9.2, 4.36], [2.0, 8.86, 4.01], [0.53, 3.47, 0.69], [0.98, 6.78, 3.57], [2.86, 0.24, 8.77], [6.95, 7.66, 2.58], [7.06, 9.87, 9.07], [3.79, 0.68, 1.51], [9.0, 6.88, 4.28], [2.45, 0.18, 6.09], [8.66, 0.47, 6.17], [8.5, 9.47, 1.36], [6.41, 2.04, 9.13], [8.81, 8.81, 7.74], [4.88, 0.35, 7.41], [10.25, 8.66, 5.73], [8.06, 5.31, 8.47], [8.79, 1.1, 8.49], [6.55, 1.22, 5.34], [3.55, 8.87, 0.36], [7.03, 1.24, 0.98], [5.25, 7.01, 1.0], [4.72, 7.49, 6.69], [5.84, 5.14, 6.87], [8.75, 3.11, 1.89], [5.38, 2.79, 7.09], [2.77, 0.74, 3.66], [1.93, 2.83, 5.08], [7.79, 3.0, 7.07], [4.71, 9.64, 5.14], [8.57, 3.14, 9.64], [10.25, 2.36, 6.53], [0.68, 2.09, 8.94], [3.05, 4.51, 1.0], [4.54, 8.98, 2.84], [3.03, 7.04, 2.14], [0.31, 0.55, 4.81], [8.9, 5.25, 0.55], [4.5, 4.0, 9.09], [0.87, 8.48, 1.52], [5.52, 0.9, 3.18], [6.31, 6.88, 4.85], [4.2, 1.78, 5.33], [4.94, 2.77, 0.9], [3.62, 6.71, 4.55], [5.13, 8.45, 8.93], [1.63, 7.04, 6.05], [10.33, 4.78, 4.92], [3.45, 6.51, 9.74], [2.77, 2.44, 7.37], [1.07, 6.03, 0.67], [6.65, 9.26, 6.54], [0.24, 2.73, 3.41], [6.19, 3.81, 4.86], [7.96, 5.28, 5.77], [7.69, 5.14, 3.07], [4.1, 2.94, 3.22], [5.12, 5.03, 2.65], [1.54, 8.43, 9.66], [3.44, 5.5, 7.3], [1.41, 6.43, 8.42], [1.19, 4.44, 6.92], [5.97, 9.29, 0.9], [0.58, 10.34, 7.57], [9.7, 7.14, 9.48], [7.48, 7.58, 10.19], [0.52, 0.49, 2.44], [1.58, 0.35, 0.4], [9.86, 9.67, 9.71], [8.48, 2.89, 4.7], [2.85, 2.29, 10.09], [5.79, 6.0, 9.15]], "Si": [[10.24, 4.72, 8.97], [9.92, 8.94, 3.39], [7.02, 7.2, 7.58], [4.96, 0.43, 9.91], [6.59, 2.96, 2.69], [2.17, 2.41, 2.01], [9.5, 1.32, 0.56], [10.13, 4.99, 2.55]]}}, "density": {"method": "The volume that VASP's r²SCAN gave after the learned potential's quench.", "known_error": "Against 31 measured amorphous metals it was 3% high on average, and its root-mean-square error in a change was 9%.", "g_per_cm3": 7.2}}